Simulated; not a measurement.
{"formula": "K2BaBe2H8", "space_group": "R-3m", "property": "Bader charges", "method": {"name": "r²SCAN, with Bader's analysis of the density", "program": "our DFT code", "known_error": "In our tests on over 100 crystals, our DFT code's and VASP's mean charges of an element differed by 0.01 e in the median, and by about 0.3 e at most, in perchlorates, where our DFT code's match a calculation with all the electrons."}, "notes": ["A Bader charge is not an oxidation state: in a salt it's usually smaller, and in an alloy it also counts how the atoms share the space.", "Our own script averages the atoms' charges, and gives any maximum of the density on a bond between two like atoms of a non-metal or metalloid to those atoms.", "The remaining notes are on the crystal's structure and ground state.", "The gap in r²SCAN is typically 20 to 30% too narrow, by our tests."], "structure": {"cell": {"a": 5.239, "c": 21.865}, "sites": [["K", "6c", 0, 0, 0.2042], ["Ba", "3a", 0, 0, 0], ["Be", "6c", 0, 0, 0.4082], ["H", "6c", 0, 0, 0.3407], ["H", "18h", 0.1509, 0.8491, 0.5702]], "relaxed_in": "r²SCAN", "starting_structure": "a calculated one, made by putting other elements into a structure from the Materials Project or the Crystallography Open Database and relaxing it with the learned potential PET-OMat"}, "values": {"mean_charges_e": {"K": 0.81, "Ba": 1.53, "Be": 1.62, "H": -0.8}, "mean_basin_volumes_Å3": {"K": 20.0, "Ba": 26.7, "Be": 2.2, "H": 12.8}}, "ground_state": {"method": "r²SCAN", "program": "our DFT code", "energy_above_hull_meV_per_atom": 13, "magnetic_order": "none"}, "run_times": {"this_property": ["Our DFT code, r²SCAN single point with Bader charges (13 atoms, 196 k-points): 9 s on 4 vCPUs (AMD EPYC)."]}}